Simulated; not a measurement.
{"formula": "NbVO5", "space_group": "Pnma", "property": "surface energy and band edges", "of": {"face": "(1 0 1)", "termination": "half a plane of O, with Nb at 0.59 Å beneath it as cut"}, "method": {"name": "r²SCAN on a slab, with HSE06 for the band edges that are marked so", "program": "dft", "known_error": "In our tests on ten faces, ionisation energies were on average 0.4 eV off in HSE06 and 0.8 in r²SCAN, and up to 1.1 and 1.7 too low (MgO), and seven faces' affinities 0.3 and 0.4 eV off on average, and up to 0.9 and 1.2; the surface energy is untested."}, "notes": ["The band edges are the crystal's own, and leave out the face's states in the gap.", "The cut leaves half of one plane on each side, and a face that ends in a whole plane can have very different values.", "The cut breaks 7.8 Nb–O (1.90 to 1.95 Å) bonds per nm², for the two new faces together.", "The slab is bare and stoichiometric. A learned potential (PET-OMat) chose its cut and starting positions, from which r²SCAN relaxed it, with its middle held. A reconstruction may have been missed.", "The remaining notes are on the crystal's structure and ground state.", "In our tests on thirteen oxides of pentavalent V, the gap in r²SCAN was from 13% narrower than the measured one to 30% wider, and more often wider."], "caution": "Some of these results are doubtful; see the notes after them.", "values": {"surface_energy_J_per_m2": 0.77, "ionisation_energy_eV": 8.84, "electron_affinity_eV": 6.5, "ionisation_energy_hse06_eV": 9.61, "electron_affinity_hse06_eV": 6.34, "gap_at_face_eV": 1.93, "filled_surface_states_above_valence_top_eV": 0.41, "tensile_surface_stress_averaged_over_directions_N_per_m": -0.6, "outer_atoms_move_out_from_slab_middle_A": {"O": {"least": 0.1, "greatest": 0.44}}}, "structure": {"cell": {"a": 11.902, "b": 5.557, "c": 6.981}, "sites": [["Nb", "4c", 0.0588, 0.25, 0.1564], ["V", "4c", 0.346, 0.25, 0.9706], ["O", "4a", 0, 0, 0], ["O", "4c", 0.2045, 0.25, 0.0285], ["O", "4c", 0.4233, 0.25, 0.1776], ["O", "8d", 0.1237, 0.5011, 0.3426]], "relaxed_in": "r²SCAN", "starting_structure": "a calculated one from the Materials Cloud three-dimensional crystals database, as copied in the data set Massive Atomic Diversity", "slab": {"atoms": 84, "thickness_A": 18.1, "surface_cell": {"a": 5.56, "b": 13.8, "gamma": 90.0}}}, "ground_state": {"method": "r²SCAN", "program": "dft", "energy_above_hull_meV_per_atom": 0, "magnetic_order": "none"}, "notes_on_the_results": {"notes": ["Relaxing moves O atoms by up to 1.5 Å, so the values are of a face that has rearranged, and may no longer end as it was cut.", "The gap at the face isn't converged with thickness: a thinner slab's is at most 1.46 eV.", "The surface stress isn't converged with thickness: a thinner slab gives -1.0 N/m.", "Another cut of this face gives 0.87 J/m²."]}, "run_times": {"this_property": ["The learned potential PET-OMat, first guess at the structure, which DFT may not use (28 atoms): 9 s on 4 vCPUs (Intel Xeon).", "The learned potential PET-OMat, screening and relaxations of candidate slabs, 3 runs (at most 128 atoms): from 2.9 min (1 face) to 18 min (13 faces) on 16 vCPUs, summing to 28 min.", "r²SCAN relaxation in a fixed cell, 8 runs (cell with vacuum): from 35 s (28 atoms, 9 k-points, 6 steps) to 43 min (140 atoms, 4 k-points, 14 steps) on 16 vCPUs, summing to 1.7 h.", "r²SCAN single point, 6 runs: from 13 s (28 atoms, 36 k-points) to 1.9 min (56 atoms, 3 k-points, cell with vacuum) on 4 vCPUs (AMD EPYC), summing to 4.1 min.", "r²SCAN single point, 10 runs: from 15 s (28 atoms, 108 k-points) to 6.2 min (140 atoms, 6 k-points, cell with vacuum) on 16 vCPUs (AMD EPYC), summing to 18 min.", "r²SCAN single point with band energies, 4 runs (cell with vacuum): from 1.8 min (56 atoms, 12 k-points, bands at 22 k-points) to 24 min (140 atoms, 6 k-points, bands at 14 k-points) on 16 vCPUs (AMD EPYC), summing to 36 min.", "r²SCAN single point with band energies, 2 runs (28 atoms, bands at 1 k-point): 13 s (18 k-points) and 15 s (24 k-points) on 4 vCPUs (AMD EPYC).", "HSE06 single point with band energies (28 atoms, 24 k-points, bands at 1 k-point): 2.1 min on 16 vCPUs (AMD EPYC).", "HSE06 single point, 3 runs (cell with vacuum): from 3.4 min (28 atoms, 6 k-points) to 2.1 h (56 atoms, 6 k-points) on 16 vCPUs (AMD EPYC), summing to 2.5 h.", "HSE06 single point (84 atoms, 4 k-points, cell with vacuum): 2.2 h on 32 vCPUs (AMD EPYC).", "Together these used 160 vCPU-hours.", "These runs were for 4 cuts of its faces together."]}}